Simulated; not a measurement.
{"formula": "LuRh3B", "space_group": "Pm-3m", "property": "magnetic ordering temperature, exchange couplings and magnons", "method": {"name": "r²SCAN linear response, with a classical Monte Carlo", "program": "The DFT code and UppASD 6.0.2"}, "notes": ["The spins are turned slightly, with all the electrons free to relax, and the energy is mapped on E = −Σ J e·e over pairs of unit vectors, so a positive J favours parallel spins.", "The Curie–Weiss temperature is much rougher than an ordering temperature, and can have the wrong sign where couplings compete.", "A coupling's neighbours are the number of such pairs that an atom of its first site has, on average."], "caution": "Some of these results are doubtful; see the notes after them.", "values": {"curie_temperature_K": 60, "mean_field_temperature_K": 79, "curie_weiss_temperature_K": 79, "model_keeps_the_order": true, "magnon_bandwidth_meV": 400, "mean_spins_with_what_they_induce_μB": {"Rh": 0.15}, "chief_couplings": [{"pair": "Rh–Rh", "distance_Å": 2.93, "neighbours": 8, "J_meV": 1.91}, {"pair": "Rh–Rh", "distance_Å": 4.14, "neighbours": 2, "J_meV": -0.55}, {"pair": "Rh–Rh", "distance_Å": 4.14, "neighbours": 4, "J_meV": -0.1}, {"pair": "Rh–Rh", "distance_Å": 5.07, "neighbours": 16, "J_meV": 0.38}, {"pair": "Rh–Rh", "distance_Å": 5.86, "neighbours": 4, "J_meV": 0.37}, {"pair": "Rh–Rh", "distance_Å": 5.86, "neighbours": 8, "J_meV": 0.25}, {"pair": "Rh–Rh", "distance_Å": 8.79, "neighbours": 8, "J_meV": -0.24}, {"pair": "Rh–Rh", "distance_Å": 8.79, "neighbours": 16, "J_meV": -0.01}, {"pair": "Rh–Rh", "distance_Å": 10.15, "neighbours": 24, "J_meV": -0.07}, {"pair": "Rh–Rh", "distance_Å": 11.72, "neighbours": 8, "J_meV": -0.19}, {"pair": "Rh–Rh", "distance_Å": 11.72, "neighbours": 4, "J_meV": -0.06}]}, "structure": {"cell": {"a": 4.142}, "sites": [["Lu", "1a", 0, 0, 0], ["Rh", "3c", 0, 0.5, 0.5], ["B", "1b", 0.5, 0.5, 0.5]], "relaxed_in": "r²SCAN", "starting_structure": "a measured one from the Crystallography Open Database"}, "ground_state": {"method": "r²SCAN", "program": "dft", "energy_above_hull_meV_per_atom": 0, "magnetic_order": "ferromagnetic", "kind_of_order_is_decided_in_this_method": false}, "notes_on_the_results": {"notes": ["No d or f shell in it has a moment of over 0.25 μB, so the model takes the atoms with the largest moments for its spins. Such moments needn't act as rigid spins, so its temperatures may be far off.", "In this calculation it is a metal.", "All of one atom's couplings add up to: Rh +20.4 meV. The model fades them out between 12 and 24 Å, and each sum is of the faded ones, though the chief couplings are given whole.", "In the model this order is stable against every small turn, so no spiral, canting or other order lies lower.", "Moments this small change their size as they turn, which the model leaves out, so the temperatures may be wrong by a factor of two or more. Couplings that oppose this order cancel 31% of those that favour it. The Monte Carlo's figure is sensitive to errors in that share.", "The magnons are from linear spin-wave theory without anisotropy, and the stiffness D of ħω = Dq² is 241 meV Å². That is an exchange stiffness A of 0.63 pJ/m. But the long waves depend too much on distant couplings for that to be given as a value. The higher magnons would be broadened by the electrons' spin flips. The model holds these small moments at a fixed size, so its magnons may be far off.", "The response is on a k-mesh of 1,372 points, with a smearing of 0.1 eV.", "A metal's distant couplings converge slowly. In our test on 142 metals of up to 16 atoms, by the force theorem, a k-mesh 1.5 times as fine, with the couplings faded out by 36 Å, changed the mean-field temperature by a median 1%. It changed those stiffnesses and magnon speeds that we would give as values by a median 3%, and one in ten by over 14%, and it reversed the order's stability against small turns in 9 of the metals.", "The remaining notes are on the crystal's structure and ground state.", "The magnetic order is undecided, since the lowest states are too close to rank with confidence. DFT often gives a metal weak moments that the real one lacks, so this one's may not be real."]}, "run_times": {"this_property": ["r²SCAN single point (5 atoms, 256 k-points, spin-polarised, light settings): 6 s on 4 vCPUs (AMD EPYC).", "r²SCAN single point with exchange couplings (5 atoms, 1,372 k-points, spin-polarised): 14 min on 4 vCPUs (Intel Xeon).", "UppASD, classical Heisenberg Monte Carlo temperature scan with the model's ground state and spin waves (3 spins and 3,717 couplings per cell, supercells of some thousands of spins): 6.7 min on 4 vCPUs (AMD EPYC).", "Together these used 84 vCPU-minutes."]}}